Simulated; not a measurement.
{"formula": "SiO2", "space_group": "P6/mcc", "property": "spin–orbit splittings at the band edges", "method": {"name": "r²SCAN with spin–orbit coupling", "program": "dft", "known_error": "In our tests on 11 semiconductors with no atom heavier than tellurium, r²SCAN's split-off energies were typically 5% under the measured ones (in Carrier and Wei, arXiv:cond-mat/0403409), while its gaps are usually too narrow, and its spin splittings have had only one test against measurement (Sakano et al., arXiv:1205.3005)."}, "notes": ["The bands, and so the gap, were made self-consistent with spin–orbit coupling, with no atom moved.", "The crystal has an inversion, which with time reversal keeps every level twofold, so no band's spins are split.", "The remaining notes are on the crystal's structure and ground state.", "The gap in r²SCAN is typically 20 to 30% too narrow, by our tests."], "caution": "The crystal's structure or ground state is in some doubt; see the notes after the results.", "structure": {"cell": {"a": 13.808, "c": 8.553}, "sites": [["Si", "24m", 0.1229, 0.4558, 0.1874], ["O", "12j", 0.3669, 0, 0.25], ["O", "12k", 0.2096, 0.4192, 0.25], ["O", "12k", 0.4202, 0.8404, 0.25], ["O", "12l", 0.1223, 0.4564, 0]], "relaxed_in": "r²SCAN", "starting_structure": "a calculated one from the Materials Project"}, "values": {"r²SCAN_gap_without_the_coupling_eV": 6.32, "r²SCAN_gap_with_the_coupling_eV": 6.32, "valence_top_at": "Γ", "conduction_bottom_at": "Γ", "valence_spin_splitting_meV": 0, "valence_spin_splitting_coefficient_α_eV_Å": 0, "conduction_spin_splitting_meV": 0, "conduction_spin_splitting_coefficient_α_eV_Å": 0}, "measured": ["Measured on SiO2 (phase not stated): band gap 9.0 eV (300 K).", "Measured on SiO2 (phase not stated): band gap 9.0 eV (indirect)."], "ground_state": {"method": "r²SCAN", "program": "dft", "energy_above_hull_meV_per_atom": 21, "magnetic_order": "none"}, "notes_on_the_results": {"notes": ["Without the coupling, neither edge is a threefold level that lies clear of the other bands, so no split-off energy is given.", "The remaining notes are on the crystal's structure and ground state.", "The crystal lies 21 meV per atom above another structure of this formula, a measured one (COD 9005017) in space group P3_221."]}, "run_times": {"this_property": ["r²SCAN+SOC single point with band energies (72 atoms, 12 k-points, with a search for the band edges over many further k-points): 58 s on 16 vCPUs (AMD EPYC)."]}}